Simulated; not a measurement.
{"formula": "NaEuCu2F8", "space_group": "I422", "property": "electric field gradients and quadrupole couplings", "method": {"name": "r²SCAN+U (U = 3 eV on Cu)", "program": "dft", "known_error": "In our tests on 74 crystals, none a known magnet or with a U, 83 quadrupole couplings lay typically 10% from the measured ones, but small ones can be far off, and in four salts with nearly degenerate d orbitals Fe's Mössbauer splittings were mostly 1.6 to 3 times too large."}, "notes": ["The gradients are for atoms at rest. Vzz is the tensor's principal value of largest size. A coupling is the size of eQVzz/h, for the isotope's tabulated quadrupole moment Q (Stone, IAEA, INDC(NDS)-0833, 2021).", "Spin–orbit coupling is left out, which can move the gradients at and beside Eu. In our tests it moved some heavy elements' by next to nothing, and Bi's in Bi₂Se₃ by over half.", "The gradients are those of the magnetic state, whose order, uneven filling of the orbitals or slight distortion can give a site a gradient or an asymmetry that the structure's symmetry forbids. Where it makes a site's atoms differ, the largest is given. An NQR line leaves out the hyperfine field of that order, which would split it.", "The remaining notes are on the crystal's structure and ground state.", "r²SCAN puts Eu's filled 4f levels too high, which narrows the gap of a compound of divalent Eu or closes it, and its volume can be 5% too small. It also binds trivalent Eu too weakly, by about 0.6 eV for each Eu atom beyond its usual error, in our test against measurement.", "Beside the open 4f shell of trivalent Ce, Eu or Yb, the gap in r²SCAN+U usually opens at the 4f levels, and was 4 to 8 times too narrow in our tests on five oxides.", "r²SCAN+U can choose the wrong magnetic order, or give one to a crystal that really has none."], "caution": "The crystal's structure or ground state is in some doubt; see the notes after the results.", "structure": {"cell": {"a": 5.384, "c": 10.38}, "sites": [["Na", "2a", 0, 0, 0], ["Eu", "2b", 0, 0, 0.5], ["Cu", "4d", 0, 0.5, 0.25], ["F", "16k", 0.1744, 0.314, 0.6237]], "relaxed_in": "r²SCAN+U (U = 3 eV on Cu)", "starting_structure": "a calculated one from the Materials Project"}, "values": {"sites": {"Na": {"Vzz_1e21_V_per_m2": 0.26, "asymmetry": 0.0, "isotope": "23Na", "quadrupole_coupling_size_MHz": 0.655, "highest_NQR_line_MHz": 0.327}, "Eu": {"Vzz_1e21_V_per_m2": null}, "Cu": {"Vzz_1e21_V_per_m2": -16.9, "asymmetry": 0.05, "Vzz_axis": "at right angles to c", "isotope": "63Cu", "quadrupole_coupling_size_MHz": 90.1, "highest_NQR_line_MHz": 45.1}, "F": {"Vzz_1e21_V_per_m2": 8.19, "asymmetry": 0.32}}}, "ground_state": {"method": "r²SCAN+U", "program": "dft", "energy_above_hull_meV_per_atom": 0, "magnetic_order": "ferromagnetic"}, "notes_on_the_results": {"notes": ["In 10²¹ V/m², Vzz comes out as +6.38 (asymmetry 0.00) at Eu. That isn't given as a value, since the f shell isn't half full, and this calculation can't be relied on for which of its orbitals are filled.", "Among the atoms of Cu, Vzz lies along 2 different directions.", "By Löwdin's projections, Cu's d orbitals hold 9.16 electrons, and dxy + dx²−y² − (dxz + dyz)/2 − dz² is −0.76, with z along the axis of Vzz. These counts move charge from anions to cations, so they compare only between sites with like neighbours, and to about 0.03 electron. A positive imbalance makes Vzz more positive, but uneven p orbitals, which aren't counted, often outweigh it.", "The remaining notes are on the crystal's structure and ground state.", "Its Eu has a moment of about 6 μB, which marks it as trivalent, or nearly so. The real trivalent ion has no moment in its ground state, since its orbital moment, which is left out here, cancels its spin. r²SCAN+U also puts its one empty majority-spin 4f level at or just above the Fermi level, which closes any real gap or makes it far too narrow.", "The electrons with a U may settle in several states, and this is the lowest that a search found in this cell."]}, "run_times": {"this_property": ["r²SCAN+U single point with electric field gradients (12 atoms, 8×8×8 k-mesh, spin-polarised): 39 s on 16 vCPUs (Intel Xeon).", "r²SCAN+U single point (12 atoms, 8×8×8 k-mesh, spin-polarised): 49 s on 16 vCPUs (Intel Xeon).", "Together these used 23 vCPU-minutes."]}}